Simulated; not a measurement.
{"step": "SiCl3N(CH3)2* → N(CH3)2* + SiCl3*", "face": "NiSi(010)", "about": "Part of a network of reactions for the thermal atomic layer deposition of NiSi on itself. The slab was cut from the crystal at rev-vdW-DF2's lattice (a = 5.156, b = 3.364, c = 5.600 Å), and is 6.7 Å thick, with its lowest 40% of atoms held and Ni and Si outermost. In rev-vdW-DF2 its surface energy is 16% above that of the lowest face that was tried, (111), at chemical potentials midway between those of the film's equilibria with its two neighbouring solids. In rev-vdW-DF2's tests of this slab with Cl, CO and an adatom, a finer k-mesh than the energies' moved an energy of adsorption by up to 0.01 eV (0.9%), a wider cell (where the site was the same) by 0.05 eV (3.9%), and more held layers by 0.03 eV (2.3%), where the percentages are of those energies' mean size. Large adsorbates in the wide cell also shift the top atoms sideways, by up to 0.5 Å, which those tests don't cover. ", "method": "Plane-wave PAW DFT in our DFT code. rev-vdW-DF2 made the structures and vibrations, from starts that learned potentials proposed, and r²SCAN+rVV10, optB88-vdW and RPBE are single points on those structures. optB88-vdW is close kin to rev-vdW-DF2, so their agreement shows little, and RPBE has no dispersion, so it binds large fragments too weakly. A star marks what is adsorbed. Each fragment is alone in its cell on a clean face, where a film that grows is crowded and rough. Energies are electronic, with no zero-point energy unless they say so. The slab is Ni40Si40, with its lowest 32 atoms held, in a cell of 1.16 nm² by 25 Å, with a dipole correction. Its k-mesh is 2×2 shifted for structures and 3×3 shifted for energies, which are extrapolated from a Gaussian smearing of 0.2 eV. Each energy had a search for lower electronic states. rev-vdW-DF2's also tested for a magnet, and the other methods have spin only where it found one. Wavenumbers are with the slab held still, so by the reduced mass the stretch of a bond to one of its atoms is too low, by up to about half where that atom is much the lighter. Reactants and products are each at their lowest found, and apart, from runs that aren't among those timed here. For a metal complex that any cycle doses, a whole silane, H2, O2, O3 and N2O, that is only among the forms in which it lands from the gas. Free molecules and solids were relaxed in rev-vdW-DF2 too, in cells and meshes of their own, and each method has one cutoff for them and the slab. Atoms count as bonded within 1.22 times the sum of their covalent radii plus 0.1 Å, and hollows of different stacking aren't told apart.", "search": "The learned potential PET-MAD began 36 scans and 80 guesses with the bonds half made, and refined the lowest. Another learned potential climbed from 32 copies of the lowest tops. DFT tried 2 of the lowest paths, and a lower one may exist. Moves between sites and conformers are taken to be faster than the step. One calculator jumped between all these structures, which is the likely cause of any warning on its trajectory's energy.", "known_errors": ["Against 15 barriers of small molecules on Ru, Rh, Ir and NiAl, derived from measurements (three are those of functionals that match molecular beams, one of them RPBE), the mean absolute error was 0.41 eV (46% of the mean size) in rev-vdW-DF2, 0.50 (55%) in r²SCAN+rVV10, 0.35 (39%) in optB88-vdW and 0.16 (18%) in RPBE. On average rev-vdW-DF2 put the 7 from the gas 0.56 eV (77%) too low, the 5 splittings on the surface 0.29 eV (31%) too low and the 3 recombinations 0.28 eV (22%) too high. In rev-vdW-DF2, 29 differences between them of over 0.2 eV (0.87 on average) were 58% off, and 86% had the right sign. So rev-vdW-DF2 missed our pass mark (0.2 eV and 25%, with differences under 50% off and 85% right in sign). RPBE met it. Trends between faces are barely tested. No measured case had a halogen, a precursor or a large ligand, or was on Mo or a silicide.", "A random 162 steps were searched again on PET-MAD alone, about three times as hard and from another seed. In rev-vdW-DF2 its top was over 0.1 eV lower (about 14% of a typical barrier) in 24, and that much higher in 11. Only 10 of the lower ones were converged saddles that lead to the products, and those were at most 0.5 eV lower.", "As a test of the program alone, VASP made r²SCAN+rVV10 single points on the same structures for 1099 steps of smaller fragments without spin. Its barriers differed from our DFT code's by a mean 0.004 eV (0.6% of their mean size), and by at most 0.03."], "outcome": "On the lowest proposed path DFT couldn't converge this step's saddle, so the barrier is only an estimate, which may be too high or too low. The top is no stationary point: DFT relaxed it with its reacting coordinates held where PET-MAD's path was highest, and with springs on any other bond within the adsorbate that was about to part. ", "reaction_energy_eV": {"rev-vdW-DF2": -1.03, "r²SCAN+rVV10": -1.22, "optB88-vdW": -0.93, "RPBE": -0.63, "range": "0.59 eV, 62% of their mean size (0.29 eV without RPBE)", "signs": "agree"}, "in_rev-vdW-DF2": {"apart": {"SiCl3N(CH3)2*": "no bond to the slab", "N(CH3)2*": "N to 2 Si", "SiCl3*": "Si to 1 Si; Cl to 1 Ni"}, "at_the_top": {"bonds_to_the_slab_Å": {"N5–Si(s)": [2.08]}, "own_bonds_Å": {"C1–N5": 1.49, "N5–C6": 1.49, "N5–Si10": 2.02, "Si10–Cl11": 2.05, "Si10–Cl12": 2.02, "Si10–Cl13": 2.03}, "bader_charge_e": -0.11, "bader_charges_e": {"C1": 0.25, "N5": -1.4, "C6": 0.24, "Si10": 2.77, "Cl11": -0.72, "Cl12": -0.73, "Cl13": -0.73}, "work_function_eV": {"clean": 5.01, "with_it": 3.93}, "largest_move_of_a_slab_atom_Å": 0.15, "wavenumbers_cm-1": "38 44 52 67 77 90 116 148 184 193 215 232 266 271 283 307 414 440 462 576 617 834 984 1065 1089 1130 1180 1373 1397 1404 1417 1426 1436 2885 2901 2955 2986 2994 3029", "structure_Å": "C1 0.00 0.00 2.60; H2 0.13 0.26 3.66; H3 0.74 0.55 2.00; H4 0.17 -1.07 2.46; N5 -1.36 0.38 2.14; C6 -1.65 1.78 2.57; H7 -0.87 2.44 2.17; H8 -1.66 1.85 3.67; H9 -2.62 2.11 2.16; Si10 -2.69 -0.77 3.14; Cl11 -2.22 -0.48 5.11; Cl12 -4.59 -0.12 2.86; Cl13 -2.35 -2.73 2.71; Si(s) -1.75 0.25 0.10"}}, "notes": ["SiCl3N(CH3)2* is taken as it lands from the gas, with no full bond from its Si to the slab. A form with one may be much lower, and may be the one in which it lands on another face.", "In RPBE the reactant lies above the free molecule at this structure, so that method's rates here mean little."], "run_times": ["a search for a fragment's poses with the learned potential PET-MAD (93 atoms): 814 s on 16 vCPUs (Intel Xeon).", "a search for a step's saddles with the learned potential PET-MAD (93 atoms): 3,077 s on 16 vCPUs (AMD EPYC).", "rev-vdW-DF2 search for a saddle and its ends in our DFT code, with the learned potential PET-MAD choosing the steps (93 atoms): 5,509 s on 16 vCPUs (AMD EPYC).", "rev-vdW-DF2 relaxation of a slab in our DFT code (80 atoms): 40 s on 16 vCPUs (Intel Xeon).", "rev-vdW-DF2 single point on a slab in our DFT code, with a search for lower electronic states, 3 runs (80 to 93 atoms): 38 to 568 s each on 16 vCPUs (Intel Xeon).", "r²SCAN+rVV10 single point on a slab in our DFT code, with a search for lower electronic states, 2 runs (80 to 93 atoms): 172 to 477 s each on 16 vCPUs (AMD EPYC, Intel Xeon).", "optB88-vdW single point on a slab in our DFT code, with a search for lower electronic states, 2 runs (80 to 93 atoms): 35 to 78 s each on 16 vCPUs (AMD EPYC).", "RPBE single point on a slab in our DFT code, with a search for lower electronic states, 2 runs (80 to 93 atoms): 28 to 89 s each on 16 vCPUs (AMD EPYC, Intel Xeon).", "searches for saddles and their ends with a learned potential, and not DFT (93 atoms): 24 s on one shared H100.", "rev-vdW-DF2 force constants of an adsorbate by finite differences in our DFT code, 3 runs (93 atoms): 431 to 1,096 s each on 16 vCPUs (AMD EPYC, Intel Xeon)."]}